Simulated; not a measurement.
{"material": "amorphous SrTiO₃", "defect": "Sr vacancy", "method": "These results are calculated by density functional theory, in the hybrid HSE06 unless a key names another functional. The film is modelled by 6 periodic cells, with no surface, which were chosen from 8 for a low energy and a wide gap. First the learned potential PET-MAD-S 1.6 quenched them from the melt at about 60 K/ps, with springs to keep hot anions from pairing. r²SCAN then aged each by keeping whichever of over 100 local disturbances lowered it, and r²SCAN+rVV10 relaxed it to zero stress. Plain r²SCAN then relaxed its atoms once more. Each site is a random Sr atom of a cell. The film only relaxes about the defect, and isn't melted or annealed with it. The search can move the defect by a bond or more, and to another place at each charge. Our plane-wave PAW DFT code relaxed each charge at fixed volume and spin, first in r²SCAN (500 eV) from distorted starts and from the neighbouring charges' structures, and then in HSE06 (450 eV) from the best of those, at Γ. Spin–orbit coupling and zero-point motion are left out. Charged cells have Kumagai and Oba's correction, and vertical levels that of Gake et al., both in our own code, with the film's dielectric constants from perturbation theory in r²SCAN, at Γ in one to three of its cells.", "known_error": "In our tests, mostly on vacancies, H and main-group guests in oxides and nitrides, a site's thermodynamic level in HSE06 moved by 0.05 eV in VASP at the same structures (root mean square), by 0.2 in a cell four times as large, and by 0.2 with 60% more starts, which moved a mean of six sites by 0.1. Most hardly moved, and a few by 1 eV or more. Those starts moved HSE06's vertical levels by 0.4 eV, and formation energies in both HSE06 and r²SCAN by 0.2, apart from two sites in Si₃N₄. Where we compared them, HSE06's gaps of such cells lay from about 1.5 eV under measured ones (SiO₂ and AlN) to about 1 over (Nb₂O₅), so whether a level near an edge is in a real film's gap isn't settled.", "check_against_measurements": "In HSE06, eleven vertical levels in amorphous oxides were 0.9 eV from measured absorption, photoemission and detrapping energies (root mean square), which misses our bar of 0.6, though an absorption also has the attraction that these leave out. The error in a change was 1.2 eV, against 2.1 for predicting none. HSE06's thermodynamic levels in two silicate glasses failed against redox potentials in melts: under 80% of pairs were in order, and changes were worse than predicting none. A melt compensates each charge and these cells don't, and the errors follow the defect's charge, by about 1 eV for each unit.", "definitions": "A level is the Fermi level at which two relaxed charges are equal in energy, whatever barrier lies between them. A vertical level keeps the atoms of its first charge, and has no attraction between electron and hole. Each method's edges are its own highest filled and lowest empty levels of the same cell with nothing added. They can be tail states, and they and the film's own traps can lie on the miscoordinated atoms that a fast quench leaves. U is the level at which a charge gains an electron less that at which it loses one. It is given only at sites where every carrier is on or beside the defect, so its mean needn't be the difference of the mean levels. A carrier counts as spread if under about half of it lies in a sphere of 15 atoms' volume. So small a cell can't hold a shallow, hydrogen-like state. A state with no unpaired electron is spin-restricted. Each method has its own state of each charge, which is the lowest that it found, except that one with a spread carrier has to be 0.7 eV lower to count, and one with a carrier trapped elsewhere 0.5 eV. Charges that weren't tried can be lower, as the film itself can trap further carriers. A bond is any contact within 0.45 Å of the covalent radii's sum that no third atom bridges at over 80°. Formation energies have the Fermi level at the method's own valence edge, and exchange atoms with fcc Sr. They leave out what the glass itself gained, where undoing the defect shows a gain. That as first relaxed is of the vacancy where it was made, with no search. An atom's spin or share is that in its Voronoi cell.", "charges_tried": ["0", "−1", "−2"], "site": "2 of 6", "place_angstrom": [2.83, 1.34, 9.32], "bonds_of_the_Sr_that_was_there_in_r2scan": "O at 2.39, O at 2.46, O at 2.63, O at 2.72, O at 2.87, O at 2.89, O at 2.97 Å", "the_host_cells_atoms_by_number_of_bonds_in_r2scan": {"O": {"3": 7, "4": 38, "5": 17, "6": 1}, "Sr": {"6": 3, "7": 11, "8": 7}, "Ti": {"5": 13, "6": 8}}, "structure_before_relaxing_made_from_the_r2scan_host": {"lattice_angstrom": [[11.534, 0.091, -0.098], [0.096, 11.229, 0.126], [-0.103, 0.135, 11.488]], "positions_angstrom": {"O1": [8.38, 7.95, 10.13], "O2": [4.61, 2.37, 6.83], "O3": [7.2, 2.28, 3.67], "O4": [6.76, 10.89, 2.74], "O5": [7.69, 5.24, 9.97], "O6": [11.36, -0.36, 6.58], "O7": [10.7, 9.31, 10.95], "O8": [5.67, 4.85, 3.62], "O9": [4.94, 5.02, 6.46], "O10": [11.54, 4.86, 2.62], "O11": [4.14, 9.87, 1.78], "O12": [8.51, 5.2, 7.33], "O13": [3.15, 4.48, 2.19], "O14": [4.56, 5.57, 9.33], "O15": [10.23, 6.51, 8.68], "O16": [1.41, 1.75, 7.36], "O17": [5.02, 7.64, 6.05], "O18": [3.76, 7.0, 0.78], "O19": [5.46, 4.65, 0.82], "O20": [0.33, 8.1, 3.6], "O21": [6.53, 7.17, 8.21], "O22": [9.81, 6.85, 0.97], "O23": [11.4, 7.83, 6.53], "O24": [1.62, 9.09, 1.48], "O25": [8.96, 10.91, 8.82], "O26": [3.19, 9.41, 5.49], "O27": [11.47, 4.99, 6.57], "O28": [7.62, 8.98, 4.73], "O29": [4.01, 6.8, 3.72], "O30": [1.6, 4.91, 4.54], "O31": [1.08, 2.58, 1.64], "O32": [8.16, 2.4, 9.45], "O33": [10.43, 3.26, 4.6], "O34": [7.47, 1.26, 6.22], "O35": [4.3, 1.91, 1.58], "O36": [8.81, 4.68, 2.22], "O37": [8.95, 0.12, 3.73], "O38": [-1.6, 1.86, 7.68], "O39": [2.69, 11.01, 11.24], "O40": [9.75, 9.31, 2.16], "O41": [7.08, 6.46, 5.16], "O42": [8.62, 1.1, 1.15], "O43": [3.93, 11.09, 7.53], "O44": [9.85, 6.05, 4.87], "O45": [2.6, 3.55, 10.88], "O46": [1.91, 8.58, 10.61], "O47": [6.22, 7.1, 2.01], "O48": [0.29, 2.51, 9.98], "O49": [0.62, 5.16, 0.01], "O50": [7.99, 9.84, 0.37], "O51": [10.23, 3.5, 0.21], "O52": [2.38, 2.31, 4.07], "O53": [5.19, 2.52, 10.67], "O54": [3.86, 8.23, 8.31], "O55": [6.14, 9.72, 6.91], "O56": [5.38, 0.42, 4.87], "O57": [0.51, 10.89, 3.69], "O58": [8.76, 8.02, 7.04], "O59": [0.46, 11.06, 9.52], "O60": [2.68, 6.05, 7.46], "O61": [5.0, 9.24, 10.86], "O62": [0.21, 11.08, 0.99], "O63": [6.3, 0.81, 8.45], "Sr64": [5.18, 9.21, 3.76], "Sr65": [6.05, 3.64, 8.62], "Sr66": [1.92, 0.25, 5.49], "Sr67": [8.41, 7.09, 3.1], "Sr68": [1.54, 6.69, 1.9], "Sr69": [2.33, 0.44, 1.95], "Sr70": [2.2, 6.3, 9.93], "Sr71": [10.47, 1.81, 2.69], "Sr72": [7.65, 3.33, 0.41], "Sr73": [10.14, 9.52, 5.13], "Sr74": [10.64, 9.05, 8.55], "Sr75": [5.95, 6.85, 10.92], "Sr76": [9.91, 0.92, 10.69], "Sr77": [8.11, 4.1, 5.07], "Sr78": [2.45, 3.83, 6.55], "Sr79": [1.92, 7.34, 5.42], "Sr80": [4.8, 2.63, 3.85], "Sr81": [10.02, 4.0, 8.96], "Sr82": [5.58, 0.08, 0.41], "Sr83": [6.84, 9.65, 9.26], "Ti84": [10.31, 6.44, 6.81], "Ti85": [1.03, 10.15, 11.15], "Ti86": [4.27, 9.33, 6.96], "Ti87": [4.43, 6.47, 7.77], "Ti88": [-0.35, 4.73, 4.76], "Ti89": [0.15, 9.56, 2.52], "Ti90": [4.87, 5.97, 2.19], "Ti91": [7.12, 8.12, 6.22], "Ti92": [3.61, 8.89, 0.33], "Ti93": [4.18, 3.4, 11.87], "Ti94": [9.34, 8.48, 0.13], "Ti95": [5.41, 0.78, 6.79], "Ti96": [8.18, 6.44, 8.71], "Ti97": [11.46, 0.96, 7.76], "Ti98": [0.76, 3.48, 11.42], "Ti99": [7.25, 0.69, 4.36], "Ti100": [10.25, 5.04, 1.25], "Ti101": [8.2, 1.19, 8.06], "Ti102": [8.43, 10.74, 2.06], "Ti103": [5.31, 6.03, 5.0], "Ti104": [1.8, 3.7, 3.04]}}, "gap_in_hse06_ev": 5.0, "gap_in_r2scan_ev": 3.65, "levels": [{"charges": "0/−1", "above_valence_edge_in_hse06_ev": 1.81, "below_conduction_edge_in_hse06_ev": 3.19, "above_valence_edge_in_r2scan_ev": 0.8}, {"charges": "−1/−2", "above_valence_edge_in_hse06_ev": 1.22, "below_conduction_edge_in_hse06_ev": 3.78, "above_valence_edge_in_r2scan_ev": 0.53}, {"charges": "0/−2", "above_valence_edge_in_hse06_ev": 1.51, "below_conduction_edge_in_hse06_ev": 3.49, "above_valence_edge_in_r2scan_ev": 0.67}], "vertical_levels": [{"from_charge": "−1", "to_charge": "−2", "above_valence_edge_in_hse06_ev": 3.18, "below_conduction_edge_in_hse06_ev": 1.82}], "u_by_charge_in_hse06_ev": {"−1": -0.59}, "neutral_formation_energy_as_first_relaxed_in_r2scan_ev": 8.77, "states_in_hse06": [{"charge": "0", "unpaired_electrons": 0, "carriers": "on or beside the defect", "lowest_of_the_charges_tried_at_fermi_levels": "below 1.51 eV", "formation_energy_in_r2scan_ev": 8.27, "new_bonds_between_anions": ["O11–O39 at 1.46 Å"], "other_minima": [{"uncorrected_energy_over_this_in_hse06_ev": 0.83, "unpaired_electrons": 2, "carriers": "some trapped elsewhere in the film"}], "unpaired_electrons_tried_in_either_method": [0, 2], "starts": {"HSE06": 4, "r²SCAN": 19}, "largest_force_ev_per_angstrom": 0.038, "relaxed_positions_of_atoms_that_moved_over_0.15_angstrom": {"O2": [4.97, 2.44, 6.48], "O4": [6.75, 10.85, 2.59], "O6": [11.52, -0.44, 6.69], "O7": [10.83, 9.0, 10.92], "O9": [4.97, 5.14, 6.6], "O10": [11.53, 4.91, 2.76], "O11": [3.96, 10.13, 1.54], "O13": [3.13, 4.51, 2.35], "O14": [4.56, 5.75, 9.45], "O19": [5.47, 4.66, 0.97], "O22": [9.5, 6.76, 0.97], "O24": [1.55, 8.95, 1.43], "O25": [8.88, 10.86, 9.01], "O30": [1.59, 4.78, 4.72], "O34": [7.66, 0.95, 6.18], "O36": [8.81, 4.64, 2.37], "O37": [8.98, 0.03, 3.58], "O38": [-1.44, 1.63, 7.86], "O39": [3.23, 10.82, 11.83], "O42": [8.57, 1.03, 1.0], "O43": [4.01, 11.17, 7.23], "O45": [2.59, 3.88, 11.05], "O46": [2.1, 8.67, 10.48], "O47": [6.14, 7.12, 2.16], "O48": [0.25, 2.75, 10.09], "O49": [0.51, 5.29, 0.18], "O50": [7.96, 9.64, 0.39], "O51": [10.2, 3.51, 0.42], "O53": [5.37, 2.71, 10.75], "O54": [3.86, 8.36, 8.19], "O56": [5.49, 0.31, 4.75], "O59": [0.47, 10.97, 9.69], "O61": [5.05, 9.04, 10.88], "Sr68": [1.61, 6.65, 2.11], "Sr69": [2.17, 0.64, 2.0], "Sr71": [10.25, 1.94, 2.72], "Sr75": [6.05, 6.79, 11.08], "Sr76": [10.05, 1.17, 10.64], "Sr78": [2.65, 3.76, 6.71], "Sr79": [1.93, 7.33, 5.57], "Sr81": [10.11, 3.97, 8.66], "Sr82": [5.59, 0.26, 0.23], "Ti85": [0.8, 9.92, 11.19], "Ti86": [4.3, 9.4, 6.82], "Ti87": [4.46, 6.57, 7.89], "Ti90": [4.86, 5.91, 2.33], "Ti92": [3.6, 8.69, 0.17], "Ti95": [5.53, 0.77, 6.69], "Ti97": [11.7, 0.89, 7.85], "Ti98": [0.76, 3.64, 11.51]}}, {"charge": "−1", "unpaired_electrons": 1, "carriers": "on or beside the defect", "formation_energy_in_r2scan_ev": 9.07, "correction_included_in_hse06_ev": 0.37, "atoms_with_most_spin": [{"atom": "O39", "spin": 0.61, "from_where_the_vacancy_was_made_angstrom": 2.6, "bonds": "Ti at 2.06, Ti at 2.09, Sr at 2.46, Sr at 2.68 Å"}, {"atom": "O11", "spin": 0.39, "from_where_the_vacancy_was_made_angstrom": 4.6, "bonds": "Ti at 1.91, Sr at 2.39, Sr at 2.46, Sr at 2.50 Å"}], "other_minima": [{"uncorrected_energy_over_this_in_hse06_ev": 0.56, "unpaired_electrons": 1, "carriers": "some trapped elsewhere in the film"}, {"uncorrected_energy_over_this_in_hse06_ev": 0.75, "unpaired_electrons": 1}], "unpaired_electrons_tried_in_either_method": [1], "starts": {"HSE06": 3, "r²SCAN": 13}, "largest_force_ev_per_angstrom": 0.023, "relaxed_positions_of_atoms_that_moved_over_0.15_angstrom": {"O2": [4.96, 2.43, 6.47], "O4": [6.75, 10.87, 2.57], "O6": [11.53, -0.43, 6.69], "O7": [10.81, 9.1, 10.94], "O9": [4.99, 5.13, 6.59], "O11": [4.01, 9.97, 1.69], "O13": [3.12, 4.54, 2.33], "O14": [4.56, 5.72, 9.42], "O22": [9.62, 6.79, 0.97], "O30": [1.59, 4.76, 4.71], "O32": [8.21, 2.44, 9.3], "O34": [7.67, 0.97, 6.14], "O37": [8.98, 0.04, 3.56], "O38": [-1.44, 1.67, 7.79], "O39": [2.83, 10.87, 11.43], "O43": [4.02, 11.17, 7.23], "O45": [2.59, 3.87, 11.0], "O48": [0.24, 2.71, 10.07], "O49": [0.53, 5.26, 0.14], "O51": [10.2, 3.52, 0.38], "O53": [5.36, 2.69, 10.74], "O54": [3.85, 8.34, 8.22], "O56": [5.49, 0.31, 4.74], "Sr69": [2.22, 0.55, 1.96], "Sr73": [10.18, 9.66, 5.21], "Sr76": [10.01, 1.12, 10.62], "Sr77": [8.05, 4.17, 4.92], "Sr78": [2.67, 3.75, 6.68], "Sr81": [10.09, 3.99, 8.7], "Sr82": [5.39, 0.18, 0.23], "Ti85": [0.92, 10.05, 11.2], "Ti95": [5.53, 0.77, 6.67], "Ti97": [11.7, 0.92, 7.84], "Ti102": [8.4, 10.73, 1.9]}}, {"charge": "−2", "unpaired_electrons": 0, "lowest_of_the_charges_tried_at_fermi_levels": "above 1.51 eV", "formation_energy_in_r2scan_ev": 9.6, "correction_included_in_hse06_ev": 0.92, "unpaired_electrons_tried_in_either_method": [0, 2], "starts": {"HSE06": 2, "r²SCAN": 10}, "largest_force_ev_per_angstrom": 0.031, "relaxed_positions_of_atoms_that_moved_over_0.15_angstrom": {"O2": [4.91, 2.42, 6.47], "O7": [10.74, 9.12, 10.94], "O13": [3.09, 4.56, 2.32], "O27": [11.34, 4.96, 6.67], "O30": [1.57, 4.74, 4.72], "O32": [8.19, 2.42, 9.3], "O34": [7.63, 1.03, 6.13], "O37": [8.99, 0.06, 3.58], "O38": [-1.48, 1.69, 7.76], "O43": [4.01, 11.14, 7.23], "O45": [2.61, 3.84, 10.97], "O48": [0.23, 2.66, 10.06], "O53": [5.38, 2.67, 10.75], "O56": [5.49, 0.32, 4.74], "Sr77": [8.06, 4.16, 4.92], "Sr78": [2.64, 3.74, 6.69], "Sr81": [10.06, 3.97, 8.77], "Sr82": [5.43, 0.15, 0.29], "Ti95": [5.5, 0.76, 6.66], "Ti97": [11.65, 0.91, 7.78], "Ti102": [8.42, 10.74, 1.9]}}]}